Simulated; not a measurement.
{"formula": "YbZn2P2", "space_group": "P-3m1", "property": "orbital make-up of the electronic states", "method": {"name": "r²SCAN, with Löwdin's projections of the states", "program": "our DFT code", "known_error": "In our tests on 61 crystals, our DFT code and VASP agreed within 0.05 eV on a centre and 1 point on a share nine times in ten, but another choice of orbitals often changes a share by 10 to 60% of itself, and typically moves a centre by 0.1 eV, or by 0.3 for an early metal's d and 0.7 for a metal's p."}, "notes": ["Our DFT code projects the states on free atoms' orbitals, made orthogonal by Löwdin's method, and our own script averages over energy, so counts and shares are approximate.", "A shell's centre is the mean energy of the middle 80% of its filled states, over all its element's atoms, and its marks are the means around their 10% and 90% points. Its count includes its share of the bonds, so a formally empty shell has one too.", "In our tests against measurement (in arXiv:1505.05245 and arXiv:2007.11150), r²SCAN put the d states of Zn and Cd 1.6 to 3.2 eV too high.", "Energies are from the Fermi level, and states are counted down to −12 eV, or −17 for Yb 5d, Zn 3d and P 3p. A shell may have gaps between its marks, so its centre is a mean and needn't be a level. Weight in a distant band can pull a mark far out, and the centre too.", "Densities of states are of both spins, and are converged to about 5%, except beside narrow peaks and in dips. Those at the Fermi level are averaged over about 0.1 eV, so beside a steep edge they take in its tail.", "The rest of the states lies in shells that aren't named, such as most elements' outer s, or in no orbital, as between the atoms. Most metals' empty p shells aren't projected on, so their neighbours' counts and shares take in part of that weight.", "The d shell of Yb is wide enough to take in part of the neighbours' states, so its weight in the filled states and at the Fermi level can be too high.", "These states are calculated without spin–orbit coupling, which would split Yb 4f.", "The remaining notes are on the crystal's structure and ground state.", "r²SCAN binds trivalent Yb too weakly, by about 0.6 eV for each Yb atom beyond its usual error, and divalent YbCl₂ by 0.4, in our tests against measurement."], "caution": "The crystal's structure or ground state is in some doubt; see the notes after the results.", "values": {"filled_shells": {"Yb 5d": {"electrons_per_atom": 2.0, "centre_eV": null, "lower_mark_eV": null, "upper_mark_eV": -2.0}, "Yb 4f": {"electrons_per_atom": 13.8, "centre_eV": -0.28, "lower_mark_eV": -0.3, "upper_mark_eV": -0.2}, "Zn 3d": {"electrons_per_atom": 10.0, "centre_eV": -8.38, "lower_mark_eV": -8.7, "upper_mark_eV": -7.9}, "P 3p": {"electrons_per_atom": 4.4, "centre_eV": -4.0, "lower_mark_eV": -7.1, "upper_mark_eV": -2.2}}, "states_at_the_fermi_level_per_eV_per_atom": 0.15, "mean_states_per_eV_per_atom_in_ranges_from_the_fermi_level": {"−1.5 to 0 eV": 1.87, "−0.3 to 0 eV": null, "0 to 0.3 eV": 0.086, "0 to 1.5 eV": 0.23}, "shares_at_the_fermi_level_percent": {"Yb 4f": 75, "P 3p": 10, "Yb 5d": 8, "Zn 3d": 1, "the rest": 7}, "states_at_the_fermi_level_per_eV_per_atom_of_its_element": {"Yb 5d": 0.062, "Yb 4f": 0.57, "Zn 3d": 0.003, "P 3p": 0.037}}, "structure": {"cell": {"a": 4.01, "c": 6.617}, "sites": [["Yb", "1a", 0, 0, 0], ["Zn", "2d", "1/3", "2/3", 0.363], ["P", "2d", "1/3", "2/3", 0.7422]], "relaxed_in": "r²SCAN", "starting_structure": "a measured one from the Crystallography Open Database"}, "ground_state": {"method": "r²SCAN", "program": "our DFT code", "energy_above_hull_meV_per_atom": 0, "magnetic_order": "none"}, "notes_on_the_results": {"notes": ["Part of Yb 5d lies far down, among the s bands, which pull its lower mark down to −12.2 eV, and can pull its centre too, which comes out at −5.87 eV, so neither is given as a value.", "No value is given for the mean density of states from −0.3 to 0 eV, since the k-mesh may be too coarse for it.", "Within 1.5 eV of the Fermi level the density of states, per eV and atom and averaged over about 0.1 eV, is highest (13.04) at −0.30 eV. It stays above half of that from −0.38 to −0.18 eV. Unaveraged, it is under 0.002, as in a gap or a very light band, from about −1.30 to −0.40 eV.", "The remaining notes are on the crystal's structure and ground state.", "r²SCAN puts ytterbium's filled 4f states too high, which often closes a gap. In that functional the crystal's electrons nearly fill whole bands, so the real one may well be a semiconductor."]}, "run_times": {"this_property": ["Our DFT code, r²SCAN single point with density of states (5 atoms, 600 k-points, 3,610-point k-mesh for the density of states): 35 s on 4 vCPUs (AMD EPYC)."]}}